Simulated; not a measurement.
{"formula": "Ni2Pt", "space_group": "Pm", "property": "Bader charges", "method": {"name": "r²SCAN, with Bader's analysis of the density", "program": "our DFT code", "known_error": "In our tests on over 100 crystals, our DFT code's and VASP's mean charges of an element differed by 0.01 e in the median, and by about 0.3 e at most, in perchlorates, where our DFT code's match a calculation with all the electrons."}, "notes": ["Sites are numbered by element in the order of the structure's list, and are given only where an element's atoms differ by 0.05 e or more.", "A Bader charge is not an oxidation state: in a salt it's usually smaller, and in an alloy it also counts how the atoms share the space.", "Our own script averages the atoms' charges, and gives any maximum of the density on a bond between two like atoms of a non-metal or metalloid to those atoms.", "Electrons between the atoms, as in an electride, count as an atom's unless the density has a maximum there.", "The values leave out spin–orbit coupling.", "The remaining notes are on the crystal's structure and ground state.", "r²SCAN can give a metal moments that are too large, or that the real one lacks, and can choose the wrong order."], "values": {"mean_charges_e": {"Ni": 0.26, "Pt": -0.51}, "charges_of_unlike_sites_e": {"Ni1": 0.34, "Ni2": 0.21, "Ni3": 0.25, "Ni4": 0.29, "Ni5": 0.3, "Ni6": 0.21, "Ni7": 0.22, "Ni8": 0.24, "Pt1": -0.54, "Pt2": -0.55, "Pt3": -0.54, "Pt4": -0.42}, "mean_basin_volumes_Å3": {"Ni": 10.3, "Pt": 16.3}}, "structure": {"cell": {"a": 5.806, "b": 3.64, "c": 7.392, "beta": 108.8}, "sites": [["Ni", "1a", 0, 0, 0], ["Ni", "1a", 0.0081, 0, 0.51], ["Ni", "1a", 0.3212, 0, 0.8287], ["Ni", "1a", 0.3342, 0, 0.3381], ["Ni", "1a", 0.6669, 0, 0.1784], ["Ni", "1b", 0.0046, 0.5, 0.744], ["Ni", "1b", 0.3299, 0.5, 0.5889], ["Ni", "1b", 0.6621, 0.5, 0.4171], ["Pt", "1a", 0.6673, 0, 0.6559], ["Pt", "1b", 0.0007, 0.5, 0.268], ["Pt", "1b", 0.3283, 0.5, 0.0848], ["Pt", "1b", 0.6678, 0.5, 0.9196]], "relaxed_in": "r²SCAN", "starting_structure": "a calculated one from the Alexandria database"}, "ground_state": {"method": "r²SCAN", "program": "our DFT code", "energy_above_hull_meV_per_atom": 25, "magnetic_order": "ferromagnetic"}, "notes_on_the_results": {"notes": ["The remaining notes are on the crystal's structure and ground state.", "Another structure of this formula, one from Alexandria in space group Cmcm, lies 18 meV per atom below the crystal."]}, "run_times": {"this_property": ["Our DFT code, r²SCAN single point with Bader charges (12 atoms, 616 k-points, spin-polarised): 4.7 min on 16 vCPUs (Intel Xeon)."]}}